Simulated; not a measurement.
{"formula": "Cu2TaF8", "space_group": "P-3m1", "property": "electric field gradients and quadrupole couplings", "method": {"name": "r²SCAN+U (U = 3 eV on Cu)", "program": "dft", "known_error": "In our tests on 74 crystals, none a known magnet or with a U, 83 quadrupole couplings lay typically 10% from the measured ones, but small ones can be far off, and in four salts with nearly degenerate d orbitals Fe's Mössbauer splittings were mostly 1.6 to 3 times too large."}, "notes": ["The gradients are for atoms at rest. Vzz is the tensor's principal value of largest size. A coupling is the size of eQVzz/h, for the isotope's tabulated quadrupole moment Q (Stone, IAEA, INDC(NDS)-0833, 2021). A site's number counts its element's sites in the structure's order.", "Spin–orbit coupling is left out, which can move the gradients at and beside Ta. In our tests it moved some heavy elements' by next to nothing, and Bi's in Bi₂Se₃ by over half.", "The gradients are those of the magnetic state, whose order, uneven filling of the orbitals or slight distortion can give a site a gradient or an asymmetry that the structure's symmetry forbids. Where it makes a site's atoms differ, the largest is given. An NQR line leaves out the hyperfine field of that order, which would split it.", "The remaining notes are on the crystal's structure and ground state.", "r²SCAN+U can choose the wrong magnetic order, or give one to a crystal that really has none."], "caution": "Some of these results are doubtful; see the notes after them.", "structure": {"cell": {"a": 6.486, "c": 3.989}, "sites": [["Cu", "2d", "1/3", "2/3", 0.2682], ["Ta", "1a", 0, 0, 0], ["F", "2d", "1/3", "2/3", 0.7669], ["F", "6i", 0.1431, 0.8569, 0.2557]], "relaxed_in": "r²SCAN+U (U = 3 eV on Cu)", "starting_structure": "a calculated one from the Alexandria database"}, "values": {"sites": {"Cu": {"Vzz_1e21_V_per_m2": 8.29, "asymmetry": 0.0, "Vzz_axis": "along c (towards a neighbouring F)", "isotope": "63Cu", "quadrupole_coupling_size_MHz": 44.1, "highest_NQR_line_MHz": 22.0}, "Ta": {"Vzz_1e21_V_per_m2": 23.3, "asymmetry": 0.0, "isotope": "181Ta", "quadrupole_coupling_size_MHz": 1786, "highest_NQR_line_MHz": 383}, "F1": {"Vzz_1e21_V_per_m2": 15.3, "asymmetry": 0.0}, "F2": {"Vzz_1e21_V_per_m2": 7.58, "asymmetry": 0.11}}}, "ground_state": {"method": "r²SCAN+U", "program": "dft", "energy_above_hull_meV_per_atom": 141, "magnetic_order": "ferromagnetic", "kind_of_order_is_decided_in_this_method": false}, "notes_on_the_results": {"notes": ["By Löwdin's projections, Cu's d orbitals hold 9.54 electrons, and dxy + dx²−y² − (dxz + dyz)/2 − dz² is +0.42, with z along the axis of Vzz. These counts move charge from anions to cations, so they compare only between sites with like neighbours, and to about 0.03 electron. A positive imbalance makes Vzz more positive, but uneven p orbitals, which aren't counted, often outweigh it.", "At Ta, F1 and F2, a coarser mesh of k-points may change the gradient by up to a quarter, or by 0.04 × 10²¹ V/m² where it is small.", "The remaining notes are on the crystal's structure and ground state.", "The lowest calculated mixture of competing phases rests on the fitted energy of Cu, with which that metal's compounds are usually off by 0.1 eV for each of its atoms, and seldom by over 0.3. Alloys and other metal-rich compounds of Cu are left out in r²SCAN+U, and one of them might lower the mixture.", "The magnetic order is undecided, since the lowest states are too close to rank with confidence.", "The Cu ions lie on a symmetry axis and, by a rough count from the net moment, may have their d level partly filled, and no run started from a Jahn–Teller distortion that alternates from ion to ion. So r²SCAN+U could have missed a gap that needs such a distortion, or an order of the orbitals or charges.", "The electrons with a U may settle in several states, and this is the lowest that a search found in this cell.", "The ground state's Fermi level lies about 0.6 eV above a gap of about 1.2 eV, with 1 electron between them for every 11 atoms, and about 0.5 eV below a gap of about 0.7 eV, with 1 hole between them for every 11 atoms.", "The crystal comes out as a metal with its U, which suits insulators: a U favours moments, and an order of charges or orbitals that would open a gap can be missed."]}, "run_times": {"this_property": ["r²SCAN+U single point with electric field gradients, 2 runs (11 atoms, spin-polarised): 17 s (832 k-points) and 26 s (1,600 k-points) on 16 vCPUs (AMD EPYC).", "r²SCAN+U single point (11 atoms, 832 k-points, spin-polarised): 24 s on 16 vCPUs (AMD EPYC).", "Together these used 18 vCPU-minutes."]}}